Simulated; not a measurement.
{"formula": "C9H6N2O5", "space_group": "P-1", "property": "relaxed structure and formation energy", "method": {"name": "r²SCAN+rVV10", "program": "dft", "known_error": "On molecular and organic crystals with hydrogen in our tests, none with a Hubbard U, it put 14 formation energies 0.1 eV per atom below their measured enthalpies, and made volumes 5% too small, on average. Its competing phases and elements may have used any of our builds. Put on one zero, their energies agreed within 0.13 meV per atom in nine of ten, but about one magnetic run in fifty ended in another state."}, "notes": ["The hull is built from a list of measured and predicted phases of these elements, in the same method. Most of those were relaxed by a learned potential and then loosely by DFT, which in a few left the potential's cell as it was.", "The formation energy leaves out zero-point energy, which matters with so much hydrogen, and in our tests those of compounds rich in N–H bonds lay 0.06 to 0.19 eV per atom below their measured enthalpies.", "The cohesive energy is relative to free atoms, and not to free molecules.", "An organic compound can lie far above the hull and still keep, since its bonds change only over high barriers.", "The groups are judged by their atoms' distances, and leave out bonds to metals.", "A label such as C1 counts that element's sites, in the structure's order.", "The formation energy is relative to graphite, H₂ molecules, O₂ molecules and N₂ molecules.", "Our list of phases has no other structure of this formula, so none was compared.", "In a crystal of molecules, the gap in r²SCAN+rVV10 was typically 35 to 45% narrower than by G₀W₀ in our tests."], "values": {"formation_energy_eV_per_atom": -0.443, "energy_above_hull_meV_per_atom": 219, "cohesive_energy_eV_per_atom": 5.32, "band_gap_eV": 2.16, "gap_is_direct": false, "least_direct_gap_eV": 2.22, "density_g_per_cm3": 1.74, "volume_Å3_per_atom": 9.66, "magnetic_order": "none", "covalent_groups_of_non_metals_per_formula_unit": {"C9H6N2O5": 1}, "dimensions_of_bonding": 0, "is_polar": false, "nearest_neighbours_Å": {"H–N": 1.03, "C–H": 1.08, "C–O": 1.22, "C–N": 1.35, "C–C": 1.39}, "neighbours": {"C1 and C4": "1 N at 1.35 to 1.37 Å and 2 C at 1.39 to 1.46 Å", "C2": "1 O at 1.22 Å and 2 C at 1.43 and 1.54 Å", "C3": "1 H at 1.08 Å and 2 C at 1.39 and 1.40 Å (C–C–C 106°)", "C5": "3 C (2 at 1.40 and 1 at 1.45 Å)", "C6 and C9": "1 O at 1.22 Å, 1 N at 1.36 to 1.40 Å and 1 C at 1.45 to 1.54 Å", "C7": "2 O at 1.22 and 1.32 Å (124° apart) and 1 C at 1.46 Å", "C8": "3 H at 1.09 Å and 1 O at 1.45 Å", "H1, H2, H3 and H5": "1 C at 1.08 to 1.09 Å", "H4 and H6": "1 N at 1.03 Å, facing 1 O at 1.81 to 1.82 Å (N–H···O 166 to 173°)", "O1": "2 C at 1.32 and 1.45 Å (116° apart)", "O2, O3, O4 and O5": "1 C at 1.22 Å", "N1 and N2": "1 H at 1.03 Å and 2 C at 1.35 to 1.40 Å (C–N–C 108 to 127°)"}, "lowest_mixture_of_other_formulas": [{"formula": "NH4HCO3", "space_group": "Pccn", "share_of_atoms": 0.455, "formation_energy_eV_per_atom": -0.965, "structure_is_from": "the Materials Project"}, {"formula": "C", "share_of_atoms": 0.295}, {"formula": "C3H3O3N3", "space_group": "C2/c", "share_of_atoms": 0.182, "formation_energy_eV_per_atom": -0.711, "structure_is_from": "the Materials Project"}, {"formula": "CO2", "space_group": "Pa-3", "share_of_atoms": 0.068, "formation_energy_eV_per_atom": -1.384, "structure_is_from": "the Materials Project"}], "energy_above_that_mixture_meV_per_atom": 219}, "measured": ["Measured at 293 K: a = 5.350 Å, b = 8.790 Å, c = 10.580 Å, α = 111.47°, β = 94.77° and γ = 94.31° (Mahiout et al., Organic & Biomolecular Chemistry, 2008; COD 7150875). The relaxed volume is 7.3% smaller. In the measured cell, the relaxed fractional coordinates put every atom but H within 0.09 Å of its measured place, and every H within 0.26 Å. A measured place of H is often rough, above all where it was found with X-rays, which hardly see H and put it too near the atom that it is bonded to.", "Measured: volume 10.42 Å³/atom (293 K, diffraction)."], "structure": {"cell": {"a": 5.192, "b": 8.554, "c": 10.281, "alpha": 109.78, "beta": 96.86, "gamma": 92.13}, "sites": [["C", "2i", 0.0214, 0.4223, 0.1824], ["C", "2i", 0.0218, 0.5517, 0.3147], ["C", "2i", 0.1038, 0.8138, 0.0019], ["C", "2i", 0.1076, 0.2718, 0.9736], ["C", "2i", 0.1582, 0.7176, 0.8696], ["C", "2i", 0.2019, 0.4737, 0.606], ["C", "2i", 0.2448, 0.2345, 0.8521], ["C", "2i", 0.2915, 0.0433, 0.6323], ["C", "2i", 0.3622, 0.7419, 0.7912], ["H", "2i", 0.2052, 0.9296, 0.0716], ["H", "2i", 0.2139, 0.9165, 0.5711], ["H", "2i", 0.2467, 0.1277, 0.5752], ["H", "2i", 0.3302, 0.5009, 0.0957], ["H", "2i", 0.5009, 0.0504, 0.6633], ["H", "2i", 0.5121, 0.6288, 0.6073], ["O", "2i", 0.1615, 0.0892, 0.7556], ["O", "2i", 0.176, 0.6741, 0.3666], ["O", "2i", 0.2216, 0.3691, 0.4928], ["O", "2i", 0.4149, 0.3307, 0.8415], ["O", "2i", 0.475, 0.1401, 0.1707], ["N", "2i", 0.1809, 0.414, 0.0858], ["N", "2i", 0.3672, 0.6141, 0.6636]], "relaxed_in": "r²SCAN+rVV10", "before_relaxation": {"source": "a measured one from the Crystallography Open Database", "space_group": "P-1", "cell": {"a": 5.35, "b": 8.79, "c": 10.58, "alpha": 111.47, "beta": 94.77, "gamma": 94.31}, "sites": [["C", "2i", 0.0155, 0.4236, 0.1814], ["C", "2i", 0.0176, 0.5518, 0.3137], ["C", "2i", 0.1038, 0.8106, 0.0012], ["C", "2i", 0.1048, 0.2731, 0.9758], ["C", "2i", 0.1601, 0.7147, 0.8707], ["C", "2i", 0.2027, 0.4743, 0.6065], ["C", "2i", 0.2474, 0.2357, 0.8564], ["C", "2i", 0.2967, 0.0446, 0.6403], ["C", "2i", 0.3631, 0.7394, 0.7942], ["H", "2i", 0.1885, 0.909, 0.0606], ["H", "2i", 0.2323, 0.9333, 0.5839], ["H", "2i", 0.267, 0.1174, 0.5926], ["H", "2i", 0.3005, 0.4877, 0.0965], ["H", "2i", 0.4727, 0.049, 0.6668], ["H", "2i", 0.4869, 0.6251, 0.6182], ["O", "2i", 0.1672, 0.0921, 0.7617], ["O", "2i", 0.1677, 0.6726, 0.3656], ["O", "2i", 0.2209, 0.3723, 0.4946], ["O", "2i", 0.4146, 0.332, 0.8483], ["O", "2i", 0.476, 0.1438, 0.1663], ["N", "2i", 0.1761, 0.4163, 0.0874], ["N", "2i", 0.3669, 0.6138, 0.667]]}}, "notes_on_the_results": {"notes": ["DFT reaches this structure both by itself and after a learned potential has taken the relaxation's first steps. No distortion of lower symmetry was looked for, except any that an order of spins or orbitals brings, so the crystal may be unstable against one.", "Its volume ends 7% smaller than in the measured structure from which it began. The calculation leaves out thermal and zero-point expansion.", "The strongest bonds, judged by their lengths, form separate C₉H₆O₅N₂ groups, and the shortest contact between those is H–O at 1.81 Å. Between atoms other than H it is O–N at 2.81 Å.", "No moments survive from a start with parallel spins.", "The band gap is indirect, from a point near k = (0.3, −0.41, 0.48) to the zone-boundary point k = (0.5, −0.5, 0). The least direct gap lies at the zone-boundary point k = (0.5, −0.5, 0). Here k is in the reciprocal axes of the conventional cell."]}, "run_times": {"relaxation_and_ground_state": ["The learned potential PET-MAD, first guess at the structure, which DFT may not use (44 atoms): 19 s on 4 vCPUs (Intel Xeon).", "r²SCAN+rVV10 single point, 2 runs (44 atoms, 24 k-points, spin-polarised): 10 to 11 s each on 16 vCPUs (AMD EPYC).", "r²SCAN+rVV10 relaxation, 4 runs (44 atoms): from 13 s (16 k-points, 9 steps) to 31 s (24 k-points, 15 steps) on 16 vCPUs (AMD EPYC), summing to 82 s.", "r²SCAN+rVV10 single point with band energies, 2 runs (44 atoms, 30 k-points): 13 s (bands at 52 k-points) and 21 s (bands at 102 k-points) on 16 vCPUs (AMD EPYC).", "Together these used 38 vCPU-minutes."]}}